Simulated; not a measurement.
{"material": "amorphous MgO on 3C-SiC", "family": "amorphous insulators on silicon, germanium and other cubic channels", "design": {"channel": "3C-SiC", "host": "Mg", "guest": null, "share": 0.4, "nitrogen": 0}, "what": "one periodic stack of partly crystallised MgO and 3C-SiC(001), with two interfaces", "formula": "Mg52C60O72Si70", "method": "A stack is periodic, with two abrupt interfaces on 3C-SiC(001), and has no native oxide, interlayer, hydrogen or fixed charge. Both of the channel's faces end in Si. The insulator has just enough extra anions to take the electrons of the faces' cut bonds. The insulator was melted and quenched between the faces by the learned potential PET-MAD, with every mass set to 25 u, under restraints that keep the channel whole, its back bonds free of anions, the anions apart and the film unpolarised. Then r²SCAN relaxed it for up to about eight steps at one k-point, with the channel's inner planes held, and lined up the two sides by the potentials at their atoms. The insulator's edges are medians over 6 cells of the glass alone, which PET-MAD quenched and r²SCAN relaxed. They are from PBE0 with 1/ε∞ of exact exchange, in one snapshot of PET-MAD's zero-point and 300 K vibrations. The channel's edges are HSE06's at r²SCAN's lattice, with the valence edge raised as spin–orbit coupling raises r²SCAN's. The code is our DFT code, but for the channel's lattice and spin–orbit shift and the glass's ε∞, which are VASP's.", "check_against_measurements": {"summary": "This method failed its check, against internal photoemission from one group on 12 channels and photoemission from seven groups on silicon. Between channels, a change in the insulator's conduction edge over the channel's valence edge was 0.68 eV off (root mean square), where 0.5 was allowed and predicting no change gives 0.70. A change of insulator was 0.69 eV off for electrons, against 0.64, and 0.87 for holes, against 0.92. Without silica, both were about twice as far off as predicting no change. Against internal photoemission, the conduction edges of insulators other than silica lay 0.5 eV too low on silicon, on average, and 0.5 eV too high on germanium. Barriers for holes were 0.7 eV too high on average, and Al₂O₃'s and HfO₂'s on silicon 0.9 to 2.3 eV too high. Nine of the alloy channels weren't compared, SiGe among them. The channel's gap, which the barrier for electrons subtracts, is unchecked, as are the density, the permittivity and the bonds.", "properties": {}}, "caveats": ["The potential feels no long-range field, and it sets where the ions near the interface end up, and so the interface's dipole. Melting eight pairs again in r²SCAN moved their mean barriers by up to 0.7 eV, and the standard errors leave that out.", "A stack has a gap if r²SCAN gives it over 0.3 eV at its one k-point. The others are averaged in, and the mean is unsound if they are the majority.", "By our own rule, a cell is partly crystallised if its cations' strongest Bragg peak is over half a perfect crystal's. Glassy ones have 0.15 to 0.4 of it, and some lie between.", "The hybrid's gaps of these glasses can miss those of real films by about 2 eV either way. Silica's is 9.9 eV against a measured 8.9 (Afanas'ev and Stesmans, 2000)."], "this_stack": {"electron_barrier_ev": 1.836, "hole_barrier_ev": 1.603, "r2scan_gap_at_one_k_point_ev": 2.253}, "mean_of_all_stacks": {"electron_barrier_ev": 2.566, "hole_barrier_ev": 0.873, "percent_with_a_gap": 100.0}, "partly_crystallised": true, "strongest_bragg_peak_of_the_cations": 0.617, "mean_atom_of_the_channel_faces": {"bonds_to_insulator_anions": 2.1, "bonds_to_insulator_cations": 0.05, "bonds_along_the_face": 0.0, "share_with_under_four_bonds": 0.0}, "largest_force_left_ev_angstrom": 0.044, "quench_ps": 13.8, "structure_from_learned_potential": {"lattice_angstrom": [[8.708, 4.354, 0.0], [-4.354, 8.708, 0.0], [0.0, 0.0, 30.519]], "sites_fractional": [["Si", 0.0236, 0.9878, 0.4345], ["Si", 0.2979, 0.0997, 0.4207], ["Si", 0.2143, 0.4038, 0.4218], ["Si", 0.49, 0.4976, 0.4239], ["Si", 0.3974, 0.8018, 0.4212], ["Si", 0.6734, 0.9063, 0.429], ["Si", 0.575, 0.1969, 0.4269], ["Si", 0.9318, 0.3092, 0.4358], ["Si", 0.7706, 0.6016, 0.4349], ["Si", 0.1236, 0.6927, 0.4321], ["C", 0.2534, 0.251, 0.3883], ["C", 0.3488, 0.9501, 0.3878], ["C", 0.4481, 0.6491, 0.3897], ["C", 0.5451, 0.3488, 0.391], ["C", 0.6402, 0.053, 0.3917], ["C", 0.7426, 0.7533, 0.3961], ["C", 0.8515, 0.4532, 0.3989], ["C", 0.9506, 0.1451, 0.3996], ["C", 0.0524, 0.8419, 0.3953], ["C", 0.1568, 0.5529, 0.3904], ["Si", 0.0965, 0.1987, 0.3569], ["Si", 0.1952, 0.8968, 0.3556], ["Si", 0.2999, 0.6006, 0.3541], ["Si", 0.4011, 0.3, 0.3538], ["Si", 0.4991, 0.0007, 0.3541], ["Si", 0.6011, 0.7005, 0.356], ["Si", 0.7032, 0.3992, 0.3583], ["Si", 0.8002, 0.1001, 0.3593], ["Si", 0.8988, 0.7989, 0.3591], ["Si", 0.9989, 0.503, 0.3581], ["C", 0.15, 0.05, 0.321], ["C", 0.45, 0.15, 0.321], ["C", 0.35, 0.45, 0.321], ["C", 0.65, 0.55, 0.321], ["C", 0.55, 0.85, 0.321], ["C", 0.85, 0.95, 0.321], ["C", 0.75, 0.25, 0.321], ["C", 0.05, 0.35, 0.321], ["C", 0.95, 0.65, 0.321], ["C", 0.25, 0.75, 0.321], ["Si", 0.0, 0.0, 0.2853], ["Si", 0.3, 0.1, 0.2853], ["Si", 0.2, 0.4, 0.2853], ["Si", 0.5, 0.5, 0.2853], ["Si", 0.4, 0.8, 0.2853], ["Si", 0.7, 0.9, 0.2853], ["Si", 0.6, 0.2, 0.2853], ["Si", 0.9, 0.3, 0.2853], ["Si", 0.8, 0.6, 0.2853], ["Si", 0.1, 0.7, 0.2853], ["C", 0.25, 0.25, 0.2497], ["C", 0.35, 0.95, 0.2497], ["C", 0.45, 0.65, 0.2497], ["C", 0.55, 0.35, 0.2497], ["C", 0.65, 0.05, 0.2497], ["C", 0.75, 0.75, 0.2497], ["C", 0.85, 0.45, 0.2497], ["C", 0.95, 0.15, 0.2497], ["C", 0.05, 0.85, 0.2497], ["C", 0.15, 0.55, 0.2497], ["Si", 0.1, 0.2, 0.214], ["Si", 0.2, 0.9, 0.214], ["Si", 0.3, 0.6, 0.214], ["Si", 0.4, 0.3, 0.214], ["Si", 0.5, 1.0, 0.214], ["Si", 0.6, 0.7, 0.214], ["Si", 0.7, 0.4, 0.214], ["Si", 0.8, 0.1, 0.214], ["Si", 0.9, 0.8, 0.214], ["Si", 1.0, 0.5, 0.214], ["C", 0.15, 0.05, 0.1783], ["C", 0.45, 0.15, 0.1783], ["C", 0.35, 0.45, 0.1783], ["C", 0.65, 0.55, 0.1783], ["C", 0.55, 0.85, 0.1783], ["C", 0.85, 0.95, 0.1783], ["C", 0.75, 0.25, 0.1783], ["C", 0.05, 0.35, 0.1783], ["C", 0.95, 0.65, 0.1783], ["C", 0.25, 0.75, 0.1783], ["Si", 0.0, 0.0, 0.1427], ["Si", 0.3, 0.1, 0.1427], ["Si", 0.2, 0.4, 0.1427], ["Si", 0.5, 0.5, 0.1427], ["Si", 0.4, 0.8, 0.1427], ["Si", 0.7, 0.9, 0.1427], ["Si", 0.6, 0.2, 0.1427], ["Si", 0.9, 0.3, 0.1427], ["Si", 0.8, 0.6, 0.1427], ["Si", 0.1, 0.7, 0.1427], ["C", 0.25, 0.25, 0.107], ["C", 0.35, 0.95, 0.107], ["C", 0.45, 0.65, 0.107], ["C", 0.55, 0.35, 0.107], ["C", 0.65, 0.05, 0.107], ["C", 0.75, 0.75, 0.107], ["C", 0.85, 0.45, 0.107], ["C", 0.95, 0.15, 0.107], ["C", 0.05, 0.85, 0.107], ["C", 0.15, 0.55, 0.107], ["Si", 0.1004, 0.202, 0.0726], ["Si", 0.1991, 0.8989, 0.0739], ["Si", 0.299, 0.5962, 0.0691], ["Si", 0.4005, 0.3038, 0.0703], ["Si", 0.4992, 0.0016, 0.0744], ["Si", 0.601, 0.6986, 0.0706], ["Si", 0.7019, 0.405, 0.0695], ["Si", 0.7981, 0.1046, 0.0737], ["Si", 0.8995, 0.7999, 0.0722], ["Si", 0.0003, 0.5014, 0.069], ["C", 0.1506, 0.0482, 0.0391], ["C", 0.4511, 0.1468, 0.0384], ["C", 0.3534, 0.4497, 0.0287], ["C", 0.6578, 0.5549, 0.0292], ["C", 0.5458, 0.8555, 0.039], ["C", 0.8451, 0.9543, 0.0392], ["C", 0.7507, 0.2501, 0.0362], ["C", 0.052, 0.346, 0.0334], ["C", 0.9516, 0.6583, 0.032], ["C", 0.2447, 0.7534, 0.0369], ["Si", 0.996, 0.0062, 0.0075], ["Si", 0.3054, 0.0841, 0.0055], ["Si", 0.2071, 0.3673, 0.9957], ["Si", 0.5173, 0.5051, 0.9879], ["Si", 0.3944, 0.8069, 0.0056], ["Si", 0.69, 0.9198, 0.0061], ["Si", 0.5979, 0.1979, 0.0034], ["Si", 0.9022, 0.2842, 0.9994], ["Si", 0.8025, 0.6378, 0.9927], ["Si", 0.1002, 0.7259, 0.9975], ["Mg", 0.9675, 0.491, 0.5125], ["O", 0.8342, 0.5101, 0.5615], ["O", 0.0619, 0.6521, 0.784], ["O", 0.3851, 0.6704, 0.7948], ["O", 0.6678, 0.5856, 0.7254], ["Mg", 0.0291, 0.9872, 0.8537], ["O", 0.0101, 0.0111, 0.7897], ["Mg", 0.9826, 0.0618, 0.5908], ["O", 0.864, 0.8094, 0.7234], ["O", 0.5265, 0.8452, 0.4533], ["Mg", 0.992, 0.5764, 0.6012], ["Mg", 0.9905, 0.1707, 0.6725], ["O", 0.3073, 0.8182, 0.5474], ["Mg", 0.1783, 0.1126, 0.7743], ["Mg", 0.3395, 0.3095, 0.7377], ["O", 0.6474, 0.0564, 0.9768], ["Mg", 0.6413, 0.2198, 0.6813], ["O", 0.8585, 0.356, 0.9558], ["O", 0.9316, 0.5015, 0.8661], ["O", 0.1546, 0.0722, 0.56], ["O", 0.1745, 0.6571, 0.6308], ["O", 0.1396, 0.6749, 0.9504], ["O", 0.2, 0.8174, 0.7237], ["O", 0.7213, 0.2791, 0.8831], ["O", 0.3511, 0.9464, 0.9773], ["O", 0.5421, 0.3233, 0.973], ["O", 0.5109, 0.7077, 0.6372], ["Mg", 0.0276, 0.8383, 0.7573], ["Mg", 0.8712, 0.1685, 0.9087], ["Mg", 0.4533, 0.046, 0.8511], ["Mg", 0.5689, 0.7363, 0.9274], ["O", 0.3975, 0.2243, 0.8771], ["O", 0.4984, 0.3333, 0.779], ["Mg", 0.3536, 0.681, 0.5946], ["Mg", 0.5478, 0.6764, 0.8356], ["O", 0.6666, 0.7722, 0.5462], ["Mg", 0.327, 0.9963, 0.5805], ["O", 0.7211, 0.7892, 0.974], ["Mg", 0.9158, 0.6582, 0.8281], ["Mg", 0.8734, 0.6155, 0.7012], ["O", 0.6518, 0.2442, 0.5612], ["Mg", 0.4727, 0.3614, 0.5913], ["O", 0.1949, 0.3123, 0.7885], ["Mg", 0.0374, 0.3557, 0.7466], ["O", 0.0576, 0.1823, 0.8767], ["Mg", 0.2193, 0.2657, 0.9054], ["O", 0.8823, 0.3106, 0.4859], ["O", 0.0054, 0.9774, 0.6497], ["Mg", 0.2035, 0.652, 0.8312], ["Mg", 0.6882, 0.7663, 0.6092], ["O", 0.5395, 0.8525, 0.8751], ["Mg", 0.4965, 0.8876, 0.6685], ["O", 0.8661, 0.6215, 0.9435], ["Mg", 0.7859, 0.3492, 0.5965], ["Mg", 0.4939, 0.1974, 0.5169], ["O", 0.3252, 0.966, 0.6432], ["Mg", 0.0842, 0.5399, 0.9081], ["O", 0.2673, 0.7676, 0.452], ["O", 0.617, 0.5425, 0.4552], ["O", 0.8229, 0.6497, 0.482], ["O", 0.5365, 0.8876, 0.7328], ["Mg", 0.3023, 0.1511, 0.6667], ["Mg", 0.5422, 0.3478, 0.9024], ["O", 0.2942, 0.3158, 0.6295], ["O", 0.1191, 0.4734, 0.5564], ["Mg", 0.2965, 0.4812, 0.5236], ["Mg", 0.4956, 0.5263, 0.7537], ["O", 0.3497, 0.4535, 0.4527], ["Mg", 0.6229, 0.5594, 0.6626], ["O", 0.0781, 0.6146, 0.4747], ["O", 0.9614, 0.2538, 0.6145], ["O", 0.3505, 0.0211, 0.7948], ["O", 0.6677, 0.9568, 0.6387], ["Mg", 0.8423, 0.1212, 0.7721], ["Mg", 0.521, 0.081, 0.7601], ["O", 0.2132, 0.472, 0.862], ["O", 0.4941, 0.023, 0.5472], ["Mg", 0.1627, 0.8478, 0.6597], ["O", 0.5903, 0.5315, 0.9374], ["Mg", 0.1854, 0.6156, 0.7348], ["O", 0.1633, 0.4115, 0.9479], ["O", 0.0916, 0.3487, 0.4514], ["O", 0.7486, 0.974, 0.4692], ["O", 0.428, 0.1413, 0.4506], ["Mg", 0.169, 0.9276, 0.514], ["Mg", 0.7784, 0.1596, 0.5108], ["Mg", 0.6579, 0.0497, 0.582], ["O", 0.8168, 0.6441, 0.6408], ["O", 0.8626, 0.9635, 0.8911], ["O", 0.0429, 0.4991, 0.7022], ["O", 0.0636, 0.7782, 0.8634], ["Mg", 0.4949, 0.8419, 0.5229], ["O", 0.6406, 0.2396, 0.4718], ["Mg", 0.8253, 0.8502, 0.513], ["O", 0.996, 0.9118, 0.4811], ["Mg", 0.2153, 0.4751, 0.6609], ["Mg", 0.9602, 0.8013, 0.9189], ["O", 0.4423, 0.6794, 0.9753], ["Mg", 0.6654, 0.5752, 0.5315], ["Mg", 0.8271, 0.945, 0.6782], ["O", 0.3355, 0.4969, 0.7143], ["O", 0.5545, 0.4818, 0.8499], ["O", 0.1751, 0.0521, 0.4531], ["Mg", 0.362, 0.8445, 0.7614], ["O", 0.8124, 0.1368, 0.7066], ["O", 0.664, 0.078, 0.8074], ["Mg", 0.3661, 0.376, 0.8298], ["O", 0.7346, 0.7464, 0.8152], ["O", 0.8862, 0.3111, 0.789], ["Mg", 0.6902, 0.7712, 0.7519], ["O", 0.1527, 0.2, 0.7118], ["Mg", 0.6785, 0.3229, 0.8198], ["Mg", 0.7176, 0.923, 0.8483], ["Mg", 0.786, 0.4631, 0.9076], ["O", 0.9524, 0.1341, 0.9763], ["O", 0.6287, 0.3716, 0.6405], ["O", 0.834, 0.0141, 0.5533], ["O", 0.3479, 0.2971, 0.5413], ["O", 0.4645, 0.5474, 0.556], ["O", 0.261, 0.2109, 0.9745], ["Mg", 0.0357, 0.3498, 0.8361], ["O", 0.0332, 0.8763, 0.9769], ["Mg", 0.1721, 0.2816, 0.5755], ["O", 0.4618, 0.1713, 0.7054]]}, "structure_after_r2scan": {"lattice_angstrom": [[8.708, 4.354, 0.0], [-4.354, 8.708, 0.0], [0.0, 0.0, 30.519]], "sites_fractional": [["Si", 0.0274, 0.9857, 0.4351], ["Si", 0.3009, 0.1005, 0.4208], ["Si", 0.2156, 0.4045, 0.4221], ["Si", 0.4916, 0.4968, 0.4237], ["Si", 0.4003, 0.8027, 0.4214], ["Si", 0.6789, 0.9031, 0.4286], ["Si", 0.5793, 0.195, 0.4268], ["Si", 0.9318, 0.3057, 0.4354], ["Si", 0.7735, 0.5977, 0.4342], ["Si", 0.125, 0.6937, 0.4329], ["C", 0.2545, 0.2515, 0.3886], ["C", 0.3508, 0.9503, 0.3879], ["C", 0.4486, 0.649, 0.3898], ["C", 0.5465, 0.3476, 0.391], ["C", 0.6428, 0.0507, 0.3917], ["C", 0.7446, 0.7506, 0.3956], ["C", 0.852, 0.4507, 0.3986], ["C", 0.9524, 0.1438, 0.3995], ["C", 0.0537, 0.8415, 0.3951], ["C", 0.1578, 0.5536, 0.3908], ["Si", 0.0974, 0.1986, 0.3573], ["Si", 0.1965, 0.8969, 0.3559], ["Si", 0.3002, 0.6011, 0.3544], ["Si", 0.4017, 0.2998, 0.354], ["Si", 0.5004, 0.0008, 0.3543], ["Si", 0.6017, 0.7002, 0.3562], ["Si", 0.7037, 0.3989, 0.3583], ["Si", 0.8015, 0.0994, 0.3593], ["Si", 0.8999, 0.7986, 0.3592], ["Si", 0.9999, 0.5026, 0.3585], ["C", 0.15, 0.05, 0.321], ["C", 0.45, 0.15, 0.321], ["C", 0.35, 0.45, 0.321], ["C", 0.65, 0.55, 0.321], ["C", 0.55, 0.85, 0.321], ["C", 0.85, 0.95, 0.321], ["C", 0.75, 0.25, 0.321], ["C", 0.05, 0.35, 0.321], ["C", 0.95, 0.65, 0.321], ["C", 0.25, 0.75, 0.321], ["Si", 0.0, 0.0, 0.2853], ["Si", 0.3, 0.1, 0.2853], ["Si", 0.2, 0.4, 0.2853], ["Si", 0.5, 0.5, 0.2853], ["Si", 0.4, 0.8, 0.2853], ["Si", 0.7, 0.9, 0.2853], ["Si", 0.6, 0.2, 0.2853], ["Si", 0.9, 0.3, 0.2853], ["Si", 0.8, 0.6, 0.2853], ["Si", 0.1, 0.7, 0.2853], ["C", 0.25, 0.25, 0.2497], ["C", 0.35, 0.95, 0.2497], ["C", 0.45, 0.65, 0.2497], ["C", 0.55, 0.35, 0.2497], ["C", 0.65, 0.05, 0.2497], ["C", 0.75, 0.75, 0.2497], ["C", 0.85, 0.45, 0.2497], ["C", 0.95, 0.15, 0.2497], ["C", 0.05, 0.85, 0.2497], ["C", 0.15, 0.55, 0.2497], ["Si", 0.1, 0.2, 0.214], ["Si", 0.2, 0.9, 0.214], ["Si", 0.3, 0.6, 0.214], ["Si", 0.4, 0.3, 0.214], ["Si", 0.5, 1.0, 0.214], ["Si", 0.6, 0.7, 0.214], ["Si", 0.7, 0.4, 0.214], ["Si", 0.8, 0.1, 0.214], ["Si", 0.9, 0.8, 0.214], ["Si", 1.0, 0.5, 0.214], ["C", 0.15, 0.05, 0.1783], ["C", 0.45, 0.15, 0.1783], ["C", 0.35, 0.45, 0.1783], ["C", 0.65, 0.55, 0.1783], ["C", 0.55, 0.85, 0.1783], ["C", 0.85, 0.95, 0.1783], ["C", 0.75, 0.25, 0.1783], ["C", 0.05, 0.35, 0.1783], ["C", 0.95, 0.65, 0.1783], ["C", 0.25, 0.75, 0.1783], ["Si", 0.0, 0.0, 0.1427], ["Si", 0.3, 0.1, 0.1427], ["Si", 0.2, 0.4, 0.1427], ["Si", 0.5, 0.5, 0.1427], ["Si", 0.4, 0.8, 0.1427], ["Si", 0.7, 0.9, 0.1427], ["Si", 0.6, 0.2, 0.1427], ["Si", 0.9, 0.3, 0.1427], ["Si", 0.8, 0.6, 0.1427], ["Si", 0.1, 0.7, 0.1427], ["C", 0.25, 0.25, 0.107], ["C", 0.35, 0.95, 0.107], ["C", 0.45, 0.65, 0.107], ["C", 0.55, 0.35, 0.107], ["C", 0.65, 0.05, 0.107], ["C", 0.75, 0.75, 0.107], ["C", 0.85, 0.45, 0.107], ["C", 0.95, 0.15, 0.107], ["C", 0.05, 0.85, 0.107], ["C", 0.15, 0.55, 0.107], ["Si", 0.1009, 0.2016, 0.0727], ["Si", 0.1983, 0.8997, 0.0732], ["Si", 0.2992, 0.5969, 0.0688], ["Si", 0.4003, 0.3031, 0.07], ["Si", 0.4997, 0.9996, 0.0743], ["Si", 0.6017, 0.6965, 0.0695], ["Si", 0.6997, 0.405, 0.0694], ["Si", 0.7986, 0.1024, 0.0735], ["Si", 0.899, 0.7982, 0.0705], ["Si", 0.0016, 0.5024, 0.0689], ["C", 0.1486, 0.0501, 0.0384], ["C", 0.4507, 0.1449, 0.0391], ["C", 0.3516, 0.4491, 0.0285], ["C", 0.6556, 0.5519, 0.0297], ["C", 0.546, 0.8544, 0.0392], ["C", 0.8468, 0.9555, 0.0383], ["C", 0.7496, 0.2478, 0.0373], ["C", 0.0544, 0.3457, 0.0346], ["C", 0.9513, 0.6539, 0.0307], ["C", 0.2457, 0.7545, 0.0366], ["Si", 0.9936, 0.0131, 0.0055], ["Si", 0.3059, 0.0839, 0.0057], ["Si", 0.206, 0.3681, 0.9954], ["Si", 0.5152, 0.5028, 0.9887], ["Si", 0.3965, 0.8069, 0.0047], ["Si", 0.692, 0.9126, 0.0057], ["Si", 0.5987, 0.1918, 0.0042], ["Si", 0.899, 0.2965, 0.0031], ["Si", 0.8107, 0.6017, 0.9875], ["Si", 0.0985, 0.7278, 0.9985], ["Mg", 0.9892, 0.4754, 0.5117], ["O", 0.8576, 0.4939, 0.5611], ["O", 0.1041, 0.634, 0.7833], ["O", 0.4339, 0.6528, 0.7962], ["O", 0.7032, 0.567, 0.7251], ["Mg", 0.0726, 0.9642, 0.8534], ["O", 0.0477, 0.9904, 0.7897], ["Mg", 0.0062, 0.0422, 0.5893], ["O", 0.9024, 0.7893, 0.7221], ["O", 0.5314, 0.8439, 0.4532], ["Mg", 0.0188, 0.5569, 0.6009], ["Mg", 0.0247, 0.1531, 0.6711], ["O", 0.3293, 0.795, 0.5479], ["Mg", 0.2145, 0.0898, 0.7729], ["Mg", 0.3782, 0.2927, 0.7388], ["O", 0.6473, 0.0515, 0.9775], ["Mg", 0.6762, 0.1971, 0.6808], ["O", 0.8517, 0.426, 0.9739], ["O", 0.9773, 0.4831, 0.865], ["O", 0.1774, 0.0503, 0.5582], ["O", 0.2069, 0.6366, 0.6322], ["O", 0.1323, 0.67, 0.9517], ["O", 0.2388, 0.8013, 0.7237], ["O", 0.7636, 0.262, 0.8909], ["O", 0.3503, 0.9473, 0.9772], ["O", 0.5448, 0.3162, 0.9739], ["O", 0.544, 0.6895, 0.6383], ["Mg", 0.0642, 0.8194, 0.7567], ["Mg", 0.9106, 0.1402, 0.9058], ["Mg", 0.4835, 0.026, 0.8537], ["Mg", 0.5948, 0.7239, 0.9285], ["O", 0.4328, 0.2104, 0.8788], ["O", 0.5306, 0.3247, 0.7829], ["Mg", 0.3857, 0.6627, 0.5963], ["Mg", 0.5989, 0.6596, 0.8364], ["O", 0.6864, 0.7582, 0.5473], ["Mg", 0.3473, 0.9753, 0.58], ["O", 0.7233, 0.782, 0.9757], ["Mg", 0.9564, 0.6409, 0.8272], ["Mg", 0.9071, 0.5951, 0.7003], ["O", 0.671, 0.2252, 0.5612], ["Mg", 0.5009, 0.3396, 0.591], ["O", 0.2286, 0.2887, 0.7892], ["Mg", 0.0731, 0.3338, 0.7466], ["O", 0.0979, 0.163, 0.8772], ["Mg", 0.2506, 0.2612, 0.9075], ["O", 0.8888, 0.3002, 0.4862], ["O", 0.0381, 0.9591, 0.6482], ["Mg", 0.2496, 0.6327, 0.829], ["Mg", 0.7194, 0.7492, 0.6097], ["O", 0.5741, 0.8391, 0.8742], ["Mg", 0.5289, 0.8688, 0.6691], ["O", 0.8483, 0.6335, 0.934], ["Mg", 0.8121, 0.3293, 0.595], ["Mg", 0.5102, 0.1785, 0.5167], ["O", 0.3584, 0.9477, 0.6431], ["Mg", 0.1287, 0.544, 0.9038], ["O", 0.2697, 0.7709, 0.4525], ["O", 0.6194, 0.5407, 0.4545], ["O", 0.8291, 0.6399, 0.4813], ["O", 0.5743, 0.8704, 0.7333], ["Mg", 0.3375, 0.1322, 0.6676], ["Mg", 0.5772, 0.3358, 0.9058], ["O", 0.3226, 0.2934, 0.6294], ["O", 0.1415, 0.4557, 0.5555], ["Mg", 0.3224, 0.4658, 0.5257], ["Mg", 0.5312, 0.5111, 0.7545], ["O", 0.3521, 0.4523, 0.4529], ["Mg", 0.6558, 0.539, 0.6626], ["O", 0.0833, 0.6197, 0.4766], ["O", 0.9901, 0.2355, 0.613], ["O", 0.3868, 0.0023, 0.7959], ["O", 0.6986, 0.9414, 0.6393], ["Mg", 0.8796, 0.1021, 0.7719], ["Mg", 0.5587, 0.0602, 0.7613], ["O", 0.2621, 0.4575, 0.8628], ["O", 0.5138, 0.0044, 0.5468], ["Mg", 0.1952, 0.8306, 0.6596], ["O", 0.5809, 0.522, 0.9381], ["Mg", 0.2171, 0.5986, 0.7318], ["O", 0.1628, 0.4071, 0.9468], ["O", 0.09, 0.354, 0.4511], ["O", 0.7614, 0.9627, 0.4688], ["O", 0.4321, 0.141, 0.4504], ["Mg", 0.187, 0.9013, 0.5127], ["Mg", 0.7924, 0.1434, 0.5099], ["Mg", 0.6783, 0.0298, 0.5818], ["O", 0.8494, 0.6254, 0.6403], ["O", 0.9008, 0.947, 0.8877], ["O", 0.0752, 0.4768, 0.702], ["O", 0.1054, 0.7541, 0.8644], ["Mg", 0.5148, 0.8232, 0.523], ["O", 0.6517, 0.2282, 0.4714], ["Mg", 0.8416, 0.8354, 0.5122], ["O", 0.0087, 0.904, 0.4811], ["Mg", 0.2475, 0.4524, 0.6609], ["Mg", 0.9793, 0.785, 0.9182], ["O", 0.4434, 0.6799, 0.9745], ["Mg", 0.6882, 0.5609, 0.5323], ["Mg", 0.8621, 0.9268, 0.6777], ["O", 0.3693, 0.4783, 0.7148], ["O", 0.6472, 0.4748, 0.8546], ["O", 0.1769, 0.0548, 0.4524], ["Mg", 0.4015, 0.8246, 0.7622], ["O", 0.8486, 0.1176, 0.7066], ["O", 0.7027, 0.0693, 0.8078], ["Mg", 0.3885, 0.3404, 0.8292], ["O", 0.7789, 0.7367, 0.8137], ["O", 0.924, 0.2895, 0.79], ["Mg", 0.7287, 0.7525, 0.751], ["O", 0.186, 0.1787, 0.7117], ["Mg", 0.7213, 0.3026, 0.8223], ["Mg", 0.7525, 0.9092, 0.8471], ["Mg", 0.8117, 0.4628, 0.8992], ["O", 0.9466, 0.1508, 0.9749], ["O", 0.6599, 0.3508, 0.6408], ["O", 0.8536, 0.9985, 0.5528], ["O", 0.3696, 0.2813, 0.5415], ["O", 0.4914, 0.5288, 0.5575], ["O", 0.2644, 0.2119, 0.9748], ["Mg", 0.0706, 0.327, 0.8361], ["O", 0.0358, 0.8807, 0.9761], ["Mg", 0.195, 0.2618, 0.5751], ["O", 0.4971, 0.1544, 0.7073]]}, "definitions": "The barrier for holes is the channel's valence edge less the insulator's, and that for electrons is the insulator's conduction edge less the channel's. By our own rule, the glass's valence edge passes over one filled level for every 20 anions, which in oxides usually puts it 0.2 to 0.7 eV under the highest, and with nitrogen can put it further. Its conduction edge passes over up to as many empty levels that are spread over fewer than ten atoms.", "run_times": ["r²SCAN and HSE06 on the channel's crystal in our DFT code (8 atoms): 9 s on 16 vCPUs (AMD EPYC).", "melt, quench and vibrations of the glass with PET-MAD, 6 runs (132 atoms): 2,167 to 2,276 s each on 4 vCPUs (AMD EPYC).", "r²SCAN relaxation of the glass in our DFT code, 6 runs (132 atoms): 111 to 925 s each on 16 vCPUs (AMD EPYC, Intel Xeon).", "levels of the glass in our DFT code, once with HSE06 and twice with dielectric-dependent PBE0, 6 runs (132 atoms): 323 to 548 s each on 16 vCPUs (AMD EPYC).", "melt and quench of the insulator on the channel with PET-MAD, 10 runs (254 atoms): 900 to 1,434 s each on 16 vCPUs (AMD EPYC, Intel Xeon).", "r²SCAN relaxation of the stack in our DFT code, 10 runs (254 atoms): 75 to 150 s each on 16 vCPUs (AMD EPYC, Intel Xeon)."]}